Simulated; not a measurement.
{"formula": "Fe2RuSi", "space_group": "F-43m", "property": "Bader charges", "method": {"name": "r²SCAN, with Bader's analysis of the density", "program": "our DFT code", "known_error": "In our tests on over 100 crystals, our DFT code's and VASP's mean charges of an element differed by 0.01 e in the median, and by about 0.3 e at most, in perchlorates, where our DFT code's match a calculation with all the electrons."}, "notes": ["Sites are numbered by element in the order of the structure's list, and are given only where an element's atoms differ by 0.05 e or more.", "A Bader charge is not an oxidation state: in a salt it's usually smaller, and in an alloy it also counts how the atoms share the space.", "Our own script averages the atoms' charges, and gives any maximum of the density on a bond between two like atoms of a non-metal or metalloid to those atoms.", "Electrons between the atoms, as in an electride, count as an atom's unless the density has a maximum there.", "The remaining notes are on the crystal's structure and ground state.", "r²SCAN puts the magnetic metals Cr, Fe and Co too low in energy beside many of their compounds, so one that has been made can seem unstable, most of all where that element is among its competing phases.", "r²SCAN can give a metal moments that are too large, or that the real one lacks, and can choose the wrong order."], "structure": {"cell": {"a": 5.763}, "sites": [["Fe", "4a", 0, 0, 0], ["Fe", "4c", 0.25, 0.25, 0.25], ["Ru", "4b", 0.5, 0.5, 0.5], ["Si", "4d", 0.75, 0.75, 0.75]], "relaxed_in": "r²SCAN", "starting_structure": "a calculated one from the Open Quantum Materials Database"}, "values": {"mean_charges_e": {"Fe": 0.29, "Ru": -0.84, "Si": 0.26}, "charges_of_unlike_sites_e": {"Fe1": 0.11, "Fe2": 0.47}, "mean_basin_volumes_Å3": {"Fe": 10.3, "Ru": 15.8, "Si": 11.5}}, "ground_state": {"method": "r²SCAN", "program": "our DFT code", "energy_above_hull_meV_per_atom": 33, "magnetic_order": "ferromagnetic"}, "run_times": {"this_property": ["Our DFT code, r²SCAN single point with Bader charges (4 atoms, 16×16×16 k-mesh, spin-polarised): 48 s on 4 vCPUs (AMD EPYC)."]}}